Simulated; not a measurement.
{"formula": "AgAlO2", "space_group": "P6_3/mmc", "property": "point defect", "of": {"defect": "Cl on O's site"}, "method": {"name": "r²SCAN supercell at one k-point, searched from several starting structures in PBEsol, corrected for its size, and set against HSE06's band edges", "program": "VASP 6.6.1, with our DFT code for the band edges and the permittivity, and pydefect 0.10.1 for the correction", "known_error": "Twenty donors' levels were 0.15 eV from measured ones on average, but the seven deeper than 0.1 eV were 0.4 off and the worst 1.4; formation energies were 0.5 eV off for Schottky and Frenkel pairs, nearly all in halides, and a like calculation of neutral oxygen vacancies was 0.8 eV off."}, "notes": ["Charges from +1 to −1 were calculated, in a supercell of 96 atoms whose images lie 10.0 Å apart. There, at one mean-value k-point, away from Γ, VASP relaxed eight defect structures with PBEsol, and then, with r²SCAN, the best at each charge that the defect held. A relaxation stops, often at its first step in the second functional, once it is predicted to gain under 4 meV more in the first or 8 meV in the second, and that gain is counted. One that runs out of steps may have up to 50 meV left. The size correction (after Kumagai and Oba) uses a static permittivity of 8.1 to 11.0 by axis.", "The remaining notes are on the crystal's structure and ground state.", "r²SCAN puts Cu's and Ag's filled d levels too high, so such a compound's gap is typically 0.8 to 1.5 eV too narrow, and can close."], "caution": "Some of these results are doubtful; see the notes after them.", "structure": {"cell": {"a": 2.88, "c": 12.26}, "sites": [["Ag", "2c", "1/3", "2/3", 0.25], ["Al", "2a", 0, 0, 0], ["O", "4f", "1/3", "2/3", 0.0779]], "relaxed_in": "r²SCAN", "starting_structure": "a measured one from the Crystallography Open Database"}, "values": {"host_band_gap_eV": 2.84, "stable_charges": [1, 0], "further_charges_may_be_stable": true, "transition_levels": [{"charges": "+1/0", "above_valence_band_eV": 2.77, "below_conduction_band_eV": 0.07, "kind": "shallow donor"}], "formation_energy_with_fermi_level_at_valence_band_top_eV": {"+1": 2.3, "0": 5.07}, "formation_energy_with_fermi_level_in_mid_gap_eV": 3.72, "growth_for_these_energies": {"chemical_potentials_from_elements_at_0_K_eV": {"Cl": -1.28, "O": -0.91}, "in_equilibrium_with": ["elemental Ag", "solid Al₂O₃ from the Materials Project", "solid AgCl from the Materials Project"]}}, "ground_state": {"method": "r²SCAN", "program": "our DFT code", "energy_above_hull_meV_per_atom": 0, "magnetic_order": "none"}, "notes_on_the_results": {"notes": ["Aligned by the mean electrostatic potential, HSE06's valence-band top lies 0.72 eV below r²SCAN's, and its conduction-band bottom 0.23 eV above r²SCAN's, whose gap is 1.90 eV with the supercell's settings. Unless it is said below, a deep level stays put while those edges move, so its depth changes by that edge's shift.", "The level (+1/0) is shallow: no deeper state of its electron was found by a search that began in PBEsol, and a hydrogen-like model with a calculated band mass of 0.52 free-electron masses binds it by roughly 0.072 eV.", "At a charge of +1, it has 1 Ag at 2.19 Å and 3 Al at 2.31 Å, where O had 3 Al at 1.92 Å and 1 Ag at 2.11 Å, and lies 0.4 Å off the site.", "By these energies the crystal can't form from O₂ at 1000 K and 1 bar (−1.10 eV for O), so the growth that needs the least of that gas is taken, whether or not it is the best.", "At a charge of −1 the extra electrons spread widely from each of the search's usual starting structures that settled in PBEsol, whose conduction band lies too low. So four distorted starting structures were relaxed again at a k-point where that band lies 0.59 eV higher. None gave a settled structure with those electrons localised in the gap. A DX centre isn't ruled out.", "Only the nearest neighbours are listed, so longer bonds may be left out. HSE06 often makes so wide a gap too narrow, by a few tenths of an eV or, in the widest, by over 2 eV, so levels may lie further from one edge or both than is given, and one just inside the true gap may be missed. The edges' error also passes into the formation energies of charged states, and of those with a shallow or localised carrier."]}, "run_times": {"this_property": ["Our DFT code, r²SCAN single point (8 atoms, 128 k-points): 5 s on 4 vCPUs (AMD EPYC).", "Our DFT code, HSE06 single point with band energies (8 atoms, 128 k-points, bands at 2 k-points): 14 s on 16 vCPUs (AMD EPYC).", "Our DFT code, r²SCAN single point with band energies (8 atoms, 300 k-points, bands at 4 k-points): 5 s on 4 vCPUs (AMD EPYC).", "Our DFT code, r²SCAN DFPT Γ-point phonons, permittivity and Born charges with their ground state (8 atoms, 300 k-points, further k-points of its own for the field's response): 13 s on 16 vCPUs (AMD EPYC).", "pydefect, finite-size charge corrections, 7 runs: 2 to 3 s each on 4 vCPUs (AMD EPYC), summing to 16 s.", "Its runs, timed or not, include those on the perfect crystal, and any on an element, but not those behind its hull of competing phases."]}}